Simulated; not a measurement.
{"reaction": "BMe2(iBu) → BHMe2 + Me2C=CH2", "what": "β-Hydride elimination from iBu in isobutyldimethylborane, in the gas", "ligands": {"Me": "methyl", "iBu": "isobutyl"}, "about": "Each species is calculated as one uncharged molecule in vacuum, in its lowest form found, whatever its form in a real solid, liquid or vapour. Molecules are chosen to fill series, and some have never been made.", "series": ["β-Hydride elimination from iBu in MMe2(iBu), in the gas", "β-Hydride elimination from X in BMe2X, in the gas", "β-Hydride elimination from iBu in B(iBu)Z2, in the gas"], "method": {"program": "The DFT code, in Gaussian basis sets, with all electrons and scalar relativity (X2C).", "structures": "Shapes, conformers and spins were searched with the learned potential OrbMol-v2. The lowest few of each spin were then relaxed in PBE0-D3(BJ), which also gave the harmonic vibrations. That used x2c-TZVPPall on C and H, and the energies' basis on other atoms.", "energies": "Single points on those structures, each with a search for lower electronic states, in x2c-TZVPPall (quadruple zeta from K on) with added diffuse functions, and with no counterpoise correction. Open shells are unrestricted, and so is a singlet where that lowers it. Each species has the spin that is lowest in ωB97M-V, which is the main method. ωB97M(2) is a double hybrid.", "CCSD(T)": "On restricted Hartree–Fock orbitals, in x2c-TZVPPall, plus MP2's change on going to x2c-QZVPPall with added diffuse functions. Hf to Hg instead have cc-pwCVTZ-PP and cc-pwCVQZ-PP, with core potentials. The valence is correlated, with any shells just under it, and the rest is frozen. It isn't extrapolated to a complete basis.", "thermal_terms": "An ideal gas at 1 bar, of rigid rotors with PBE0-D3(BJ)'s unscaled harmonic vibrations. The entropy of modes under about 100 cm⁻¹ is damped by Grimme's formula. Only one conformer counts, so entropies and free energies of floppy molecules are rough. All the methods share these terms, and the spin–orbit shift.", "charges_and_bond_orders": "Intrinsic charges and spin populations come from the DFT code's own form of intrinsic atomic orbitals, and bond orders are Wiberg–Mayer indices in similar orbitals.", "spin_orbit_coupling": "Only degenerate radicals' first-order lowering is counted, from their PBE0 orbitals, or for a free atom from the DFT code's built-in PBE atom."}, "check_against_measurements": "This kind of step is unchecked, as the check had no such case. On 16 measured enthalpies of reductive elimination (of H2, CH4, SiH4 or a halogen, mostly from groups 13 and 14), ωB97M-V is off by a mean of 11 kJ/mol (3.7%), and passes the marks that were set beforehand.", "check_of_the_search": "Of 139 random reactions that were searched again, with 2.5 times the effort and other random starts, 0 of 263 species and 2 of 32 saddles came out over 4 kJ/mol lower. The largest fall in a barrier was 41 kJ/mol (13%). The reaction enthalpies moved by a mean of 0.1 kJ/mol (0.04%). That leaves out 1 whose repeat hadn't ended.", "products_less_reactants": {"enthalpy_at_298_K_kJ_per_mol": {"ωB97M-V": 118.5, "PBE0-D3(BJ)": 126.8, "r²SCAN-D4": 118.6, "ωB97M(2)": 119.0, "CCSD(T)": 115.7}, "agreement": "The 5 values agree on its sign. They span 11 kJ/mol, or 9% of ωB97M-V's.", "its_parts_kJ_per_mol": {"ωB97M-V electronic energy": 132.0, "spin–orbit shift": 0.0, "PBE0-D3(BJ) zero-point energy": -16.2, "heating to 298 K": 2.7}, "PBE0-D3(BJ)_entropy_at_298_K_J_per_mol_K": 170, "ωB97M-V_Gibbs_energy_at_1_bar_kJ_per_mol": {"298 K": 68, "500 K": 32, "700 K": -3}, "D3(BJ)_dispersion's_part_of_PBE0's_value_kJ_per_mol": 12.9}, "barrier": {"path": "One step, in the reactant's spin, in which a hydrogen moves from the ligand's β carbon to the centre, through a four-membered ring. No other mechanism was searched, and one may be faster.", "search": "It's the lowest found in 16 tries with the learned potential OrbMol-v2, refined in ωB97M-V. Only the potential's own saddle, which lies close by, was followed downhill to both sides.", "check_against_measurements": "A check on 9 measured activation energies (of β-hydride elimination from alkyls of B, Al and Ga, and of the decay of SiH4, Si2H6 and GeH4) missed its marks, as only 5 gave a saddle in PBE0. With ωB97M-V added for such saddles, 9 of the same cases give one, and ωB97M-V is off by a mean of 10 kJ/mol (6.3%), and most on Si2H6, whose saddle lies under its products. Its changes between like molecules are 83% off, and too few are clear for a verdict.", "notes": ["PBE0-D3(BJ) gave no saddle here that could be followed down to both sides, so for this barrier the structures and vibrations of the saddle and the reactants are ωB97M-V's."], "from_the_separate_reactants_to_the_saddle_without_tunnelling": {"enthalpy_at_298_K_kJ_per_mol": {"ωB97M-V": 119.0, "PBE0-D3(BJ)": 111.9, "r²SCAN-D4": 108.2, "ωB97M(2)": 119.9, "CCSD(T)": 120.5}, "agreement": "The 5 values agree on its sign. They span 12 kJ/mol, or 10% of ωB97M-V's.", "its_parts_kJ_per_mol": {"ωB97M-V electronic energy": 124.7, "spin–orbit shift": 0.0, "ωB97M-V zero-point energy": -3.0, "heating to 298 K": -2.7}, "ωB97M-V_entropy_at_298_K_J_per_mol_K": -28, "ωB97M-V_Gibbs_energy_at_1_bar_kJ_per_mol": {"298 K": 127, "500 K": 131, "700 K": 135}, "D3(BJ)_dispersion's_part_of_PBE0's_value_kJ_per_mol": -3.7}, "saddle_in_ωB97M-V_with_PBE0's_charges_and_orders": {"imaginary_wavenumber_cm⁻¹": 357, "breaking": [{"bond": "C–H", "length_Å": 1.786, "order": 0.14}, {"bond": "B–C", "length_Å": 1.786, "order": 0.59}], "forming": [{"bond": "B–H", "length_Å": 1.24, "order": 0.73}], "moving_hydrogen's_intrinsic_charge_e": 0.06, "centre's_intrinsic_charge_e": 0.01, "atoms_Å": "B 0.000 0.000 0.000; C 1.408 -0.327 -0.705; H 1.986 0.552 -1.001; H 1.250 -0.916 -1.612; H 2.047 -0.921 -0.047; C -0.911 -1.232 0.490; H -0.367 -1.864 1.197; H -1.847 -0.943 0.975; H -1.182 -1.864 -0.359; C 0.258 2.853 -0.276; C -0.410 1.813 0.577; C -1.877 2.020 0.824; C 0.341 1.014 1.430; H 1.277 2.573 -0.525; H 0.291 3.784 0.293; H -0.299 3.035 -1.194; H -0.672 0.687 -0.784; H -2.415 2.209 -0.103; H -1.989 2.895 1.468; H -2.322 1.168 1.330; H -0.136 0.561 2.287; H 1.409 1.164 1.491"}}, "rates": {"method": "Transition-state theory for this one path, with no tunnelling or recrossing. It's capped where the step or its reverse would outrun the collisions of hard spheres 5 Å across. It's the forward rate alone, in the high-pressure limit, so a small molecule at a reactor's pressure can be far slower, and a surface far faster. The rates aren't checked against measurements, and an error of 10 kJ/mol changes one 8-fold at 300 °C. The methods share their entropies, whose error can be tenfold too, and isn't in the spread.", "200 °C": {"log10_of_the_rate_per_s": {"ωB97M-V": -1.4, "PBE0-D3(BJ)": -0.7, "r²SCAN-D4": -0.3, "ωB97M(2)": -1.5, "CCSD(T)": -1.6}, "spread_across_methods_in_powers_of_ten": 1.4, "in_ωB97M-V": {"set_by": "the saddle", "ΔH_kJ_per_mol": 118, "log10_of_the_prefactor_of_exp(−ΔH/RT)_per_s": 11.6}}, "300 °C": {"log10_of_the_rate_per_s": {"ωB97M-V": 1.0, "PBE0-D3(BJ)": 1.6, "r²SCAN-D4": 2.0, "ωB97M(2)": 0.9, "CCSD(T)": 0.8}, "spread_across_methods_in_powers_of_ten": 1.1, "in_ωB97M-V": {"set_by": "the saddle", "ΔH_kJ_per_mol": 117, "log10_of_the_prefactor_of_exp(−ΔH/RT)_per_s": 11.7}}, "400 °C": {"log10_of_the_rate_per_s": {"ωB97M-V": 2.7, "PBE0-D3(BJ)": 3.2, "r²SCAN-D4": 3.5, "ωB97M(2)": 2.6, "CCSD(T)": 2.6}, "spread_across_methods_in_powers_of_ten": 1.0, "in_ωB97M-V": {"set_by": "the saddle", "ΔH_kJ_per_mol": 117, "log10_of_the_prefactor_of_exp(−ΔH/RT)_per_s": 11.8}}}, "species": [{"species": "BMe2(iBu)", "name": "isobutyldimethylborane", "formula": "C6H15B", "spin": "singlet", "starts_relaxed": {"by the learned potential": 32, "by DFT, until clearly higher": 2}, "in_PBE0-D3(BJ)": {"bonds_to_the_centre": [{"ligand": "Me", "count": 2, "distances_Å": {"B–C": 1.568}, "bond_order": 1.03, "relaxed_force_constant_N_per_m": 363, "ligand's_intrinsic_charge_e": -0.13}, {"ligand": "iBu", "count": 1, "distances_Å": {"B–C": 1.571}, "bond_order": 1.01, "relaxed_force_constant_N_per_m": 356, "ligand's_intrinsic_charge_e": -0.12}], "angles_degrees": {"C–B–C": [119, 122]}, "centre's_charge_e": {"intrinsic": 0.39, "Bader": 2.0}, "dipole_moment_D": 0.19, "highest_filled_level_eV": -8.05, "orbital_gap_eV": 7.8, "zero_point_energy_kJ_per_mol": 521.0, "entropy_at_298_K_J_per_mol_K": 409, "strongest_harmonic_infrared_bands_[cm⁻¹,km/mol]": [[1317, 76], [1331, 110], [3035, 90], [3106, 66], [3114, 75]], "atoms_Å": "B 0.000 0.000 0.000; C 1.029 0.537 -1.055; H 1.154 -0.104 -1.930; H 2.008 0.785 -0.640; H 0.611 1.484 -1.426; C 0.144 0.447 1.496; H 0.595 1.436 1.608; H -0.766 0.395 2.095; H 0.857 -0.255 1.954; C -3.221 0.054 0.279; C -2.365 -1.202 0.353; C -3.161 -2.418 -0.097; C -1.091 -1.028 -0.468; H -4.125 -0.040 0.885; H -2.675 0.935 0.627; H -3.531 0.243 -0.753; H -2.079 -1.357 1.400; H -4.068 -2.547 0.498; H -2.570 -3.333 -0.012; H -3.462 -2.314 -1.144; H -0.536 -1.983 -0.489; H -1.350 -0.859 -1.522"}}, {"species": "BHMe2", "name": "dimethylborane", "formula": "C2H7B", "spin": "singlet", "starts_relaxed": {"by the learned potential": 16, "by DFT, until clearly higher": 1}, "in_PBE0-D3(BJ)": {"bonds_to_the_centre": [{"ligand": "H", "count": 1, "distances_Å": {"B–H": 1.204}, "bond_order": 0.96, "relaxed_force_constant_N_per_m": 354, "ligand's_intrinsic_charge_e": 0.0}, {"ligand": "Me", "count": 2, "distances_Å": {"B–C": 1.557}, "bond_order": 1.06, "relaxed_force_constant_N_per_m": 380, "ligand's_intrinsic_charge_e": -0.13}], "angles_degrees": {"C–B–C": [123], "C–B–H": [118]}, "centre's_charge_e": {"intrinsic": 0.25, "Bader": 1.98}, "dipole_moment_D": 0.44, "highest_filled_level_eV": -8.64, "orbital_gap_eV": 8.03, "zero_point_energy_kJ_per_mol": 221.5, "entropy_at_298_K_J_per_mol_K": 289, "strongest_harmonic_infrared_bands_[cm⁻¹,km/mol]": [[982, 35], [1219, 42], [1331, 179], [2558, 161], [3132, 37]], "atoms_Å": "B 0.000 0.000 0.000; H 0.677 -0.490 -0.867; C 0.039 -0.641 1.418; H 0.971 -0.278 1.878; H 0.131 -1.729 1.409; H -0.776 -0.343 2.082; C -0.872 1.241 -0.353; H -1.757 0.836 -0.868; H -1.240 1.805 0.506; H -0.407 1.918 -1.073"}}, {"species": "Me2C=CH2", "name": "isobutene", "formula": "C4H8", "smiles": "C=C(C)C", "spin": "singlet"}], "run_times": ["search over shapes, conformers and spins, with the learned potential OrbMol-v2, 3 runs (10 to 22 atoms): 18 to 89 s each on 4 vCPUs (AMD EPYC, Intel Xeon).", "PBE0-D3(BJ) relaxations and vibrations, in the DFT code (22 atoms): 152 s on 8 vCPUs (AMD EPYC).", "single points in four functionals, with PBE0's charges and bond orders, in the DFT code, 3 runs (22 atoms): 83 to 110 s each on 8 vCPUs (AMD EPYC, Intel Xeon).", "PBE0-D3(BJ) relaxations and vibrations, in the DFT code, 2 runs (10 to 12 atoms): 12 to 16 s each on 4 vCPUs (AMD EPYC).", "single points in four functionals, with PBE0's charges and bond orders, in the DFT code, 2 runs (10 to 12 atoms): 27 to 53 s each on 4 vCPUs (AMD EPYC).", "CCSD(T) in a triple-zeta basis, and MP2 in a quadruple-zeta one, in the DFT code, 3 runs (22 atoms): 243 to 357 s each on 16 vCPUs (AMD EPYC).", "CCSD(T) in a triple-zeta basis, and MP2 in a quadruple-zeta one, in the DFT code, 2 runs (10 to 12 atoms): 8 to 16 s each on 8 vCPUs (AMD EPYC).", "search for the saddle point, with the learned potential OrbMol-v2 (22 atoms): 248 s on 4 vCPUs (AMD EPYC).", "PBE0-D3(BJ) saddle search and vibrations, in the DFT code (22 atoms): 147 s on 8 vCPUs (AMD EPYC).", "ωB97M-V saddle search, relaxations and vibrations, in the DFT code (22 atoms): 148 s on 16 vCPUs (AMD EPYC)."]}